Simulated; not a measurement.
{"formula": "Fe2Ni", "space_group": "Pnma", "property": "orbital make-up of the electronic states", "method": {"name": "r²SCAN, with Löwdin's projections of the states", "program": "our DFT code", "known_error": "In our tests on 61 crystals, our DFT code and VASP agreed within 0.05 eV on a centre and 1 point on a share nine times in ten, but another choice of orbitals often changes a share by 10 to 60% of itself, and typically moves a centre by 0.1 eV, or by 0.3 for an early metal's d and 0.7 for a metal's p."}, "notes": ["Our DFT code projects the states on free atoms' orbitals, made orthogonal by Löwdin's method, and our own script averages over energy, so counts and shares are approximate.", "A shell's centre is the mean energy of the middle 80% of its filled states, over all its element's atoms, and its marks are the means around their 10% and 90% points. Its count includes its share of the bonds, so a formally empty shell has one too.", "Energies are from the Fermi level, and states are counted down to −12 eV. A shell may have gaps between its marks, so its centre is a mean and needn't be a level. Weight in a distant band can pull a mark far out, and the centre too.", "Densities of states are of both spins, and are converged to about 5%, except beside narrow peaks and in dips. Those at the Fermi level are averaged over about 0.1 eV, so beside a steep edge they take in its tail.", "The rest of the states lies in shells that aren't named, such as most elements' outer s, or in no orbital, as between the atoms. Most metals' empty p shells aren't projected on, so their neighbours' counts and shares take in part of that weight.", "The remaining notes are on the crystal's structure and ground state.", "r²SCAN puts the magnetic metals Cr, Fe and Co too low in energy beside many of their compounds, so one that has been made can seem unstable, most of all where that element is among its competing phases.", "r²SCAN can give a metal moments that are too large, or that the real one lacks, and can choose the wrong order."], "values": {"filled_shells": {"Fe 3d": {"electrons_per_atom": 6.7, "centre_eV": -2.89, "lower_mark_eV": -5.0, "upper_mark_eV": -0.9}, "Ni 3d": {"electrons_per_atom": 8.8, "centre_eV": -2.37, "lower_mark_eV": -4.2, "upper_mark_eV": -1.0}}, "states_at_the_fermi_level_per_eV_per_atom": 0.62, "mean_states_per_eV_per_atom_in_ranges_from_the_fermi_level": {"−1.5 to 0 eV": 1.22, "−0.3 to 0 eV": 0.64, "0 to 0.3 eV": 0.78, "0 to 1.5 eV": 0.74}, "shares_at_the_fermi_level_percent": {"Fe 3d": 58, "Ni 3d": 26, "the rest": 16}, "states_at_the_fermi_level_per_eV_per_atom_of_its_element": {"Fe 3d": 0.54, "Ni 3d": 0.48}}, "structure": {"cell": {"a": 5.196, "b": 3.415, "c": 7.76}, "sites": [["Fe", "4c", 0.1266, 0.25, 0.0778], ["Fe", "4c", 0.1247, 0.25, 0.7407], ["Ni", "4c", 0.1217, 0.25, 0.414]], "relaxed_in": "r²SCAN", "starting_structure": "a calculated one from the Alexandria database"}, "ground_state": {"method": "r²SCAN", "program": "our DFT code", "energy_above_hull_meV_per_atom": 53, "magnetic_order": "ferromagnetic"}, "notes_on_the_results": {"notes": ["Within 1.5 eV of the Fermi level the density of states, per eV and atom and averaged over about 0.1 eV, is highest (2.53) at −1.40 eV. Within 1.5 eV of the Fermi level it is lowest (0.49) at +0.60 eV.", "The remaining notes are on the crystal's structure and ground state.", "Another structure of this formula, one from Alexandria in space group Cmcm, lies 16 meV per atom below the crystal."]}, "run_times": {"this_property": ["Our DFT code, r²SCAN single point with density of states (12 atoms, 350 k-points, 2,223-point k-mesh for the density of states, spin-polarised): 78 s on 16 vCPUs (AMD EPYC)."]}}